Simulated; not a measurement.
{"formula": "Ti3ZnCN", "space_group": "P-3m1", "property": "electric field gradients and quadrupole couplings", "method": {"name": "r²SCAN", "program": "dft", "known_error": "In our tests on 74 crystals, 83 quadrupole couplings of various elements lay typically 10% from the measured ones, and within 25% four times in five, though small ones can be far off."}, "notes": ["The gradients are for atoms at rest. Vzz is the tensor's principal value of largest size. A coupling is the size of eQVzz/h, for the isotope's tabulated quadrupole moment Q (Stone, IAEA, INDC(NDS)-0833, 2021). A site's number counts its element's sites in the structure's order."], "structure": {"cell": {"a": 3.049, "c": 18.198}, "sites": [["Ti", "1a", 0, 0, 0], ["Ti", "1b", 0, 0, 0.5], ["Ti", "2d", "1/3", "2/3", 0.1253], ["Ti", "2d", "1/3", "2/3", 0.3693], ["Zn", "2c", 0, 0, 0.2462], ["C", "2d", "1/3", "2/3", 0.5716], ["N", "2d", "1/3", "2/3", 0.9315]], "relaxed_in": "r²SCAN", "starting_structure": "a calculated one from the Open Quantum Materials Database"}, "values": {"sites": {"Ti1": {"Vzz_1e21_V_per_m2": 0.35, "asymmetry": 0.0, "isotope": "49Ti", "quadrupole_coupling_size_MHz": 2.07, "highest_NQR_line_MHz": 0.444}, "Ti2": {"Vzz_1e21_V_per_m2": -0.56, "asymmetry": 0.0, "isotope": "49Ti", "quadrupole_coupling_size_MHz": 3.32, "highest_NQR_line_MHz": 0.711}, "Ti3": {"Vzz_1e21_V_per_m2": 2.18, "asymmetry": 0.0, "isotope": "49Ti", "quadrupole_coupling_size_MHz": 13.0, "highest_NQR_line_MHz": 2.79}, "Ti4": {"Vzz_1e21_V_per_m2": 3.47, "asymmetry": 0.0, "isotope": "49Ti", "quadrupole_coupling_size_MHz": 20.7, "highest_NQR_line_MHz": 4.44}, "Zn": {"Vzz_1e21_V_per_m2": -9.65, "asymmetry": 0.0, "isotope": "67Zn", "quadrupole_coupling_size_MHz": 28.5, "highest_NQR_line_MHz": 8.54}, "C": {"Vzz_1e21_V_per_m2": 0.39, "asymmetry": 0.0}, "N": {"Vzz_1e21_V_per_m2": 0.22, "asymmetry": 0.0, "Vzz_axis": "along c", "isotope": "14N", "quadrupole_coupling_size_MHz": 0.11, "highest_NQR_line_MHz": 0.082}}}, "ground_state": {"method": "r²SCAN", "program": "dft", "energy_above_hull_meV_per_atom": 68, "magnetic_order": "none"}, "notes_on_the_results": {"notes": ["By Löwdin's projections, N's p orbital along the axis of Vzz holds 1.43 electrons, and the two across it 1.43 each on average. These counts move charge from anions to cations, so they compare only between sites with like neighbours, and to about 0.03 electron. In our tests an imbalance of under 0.2 electron followed the gradient poorly.", "At Ti1, Ti2, Ti3, Ti4, Zn and C, a coarser mesh of k-points may change the gradient by up to a quarter, or by 0.04 × 10²¹ V/m² where it is small."]}, "run_times": {"this_property": ["r²SCAN single point with electric field gradients (12 atoms, 1,764 k-points): 14 s on 16 vCPUs (AMD EPYC).", "r²SCAN single point with electric field gradients (12 atoms, 768 k-points): 21 s on 4 vCPUs (AMD EPYC).", "r²SCAN single point (12 atoms, 768 k-points): 27 s on 4 vCPUs (AMD EPYC).", "Together these used 6.9 vCPU-minutes."]}}